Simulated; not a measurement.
{"formula": "Ru", "space_group": "P6_3/mmc", "property": "sound speeds, the Debye temperature, and rough estimates of the thermal conductivity", "method": {"name": "Christoffel's equation for sound, starting from the crystal as relaxed in r²SCAN+rVV10", "program": "dft", "run_in": "r²SCAN+rVV10", "by_quantity": ["Debye temperature, longitudinal speed of sound, transverse speed of sound: r²SCAN+rVV10, from the elastic constants"], "in_general": "The elastic constants, from strained cells in the ground state's own method, give the speeds and the Debye temperature. Cahill's model gives the conductivity of a glass, and Slack's formula a rough one for the crystal, with no scattering calculated and the anharmonicity guessed from Poisson's ratio. In our test on 51 measured crystals, with r²SCAN's elastic constants, Slack's was typically off by a factor of 2.6, either way. The ground state's own program gives the stresses. Our own scripts fit the elastic constants to them, and apply the published formulas."}, "values": {"longitudinal_sound_speed_of_a_polycrystal_in_km/s": 7.13, "shear_sound_speed_of_a_polycrystal_in_km/s": 4.14, "Debye_mean_of_the_sound_speeds_in_km/s": 4.6, "highest_sound_speed_in_any_direction_in_km/s": 7.54, "lowest_sound_speed_in_any_direction_in_km/s": 4.03, "acoustic_impedance_of_a_polycrystal_in_MRayl": 89.4, "Debye_temperature_from_the_elastic_constants_in_K": 576, "least_lattice_thermal_conductivity_at_300_K_by_Cahill's_model_in_W/(m_K)": 1.23, "lattice_thermal_conductivity_at_300_K_by_Slack's_formula_in_W/(m_K)": null}, "structure": {"cell": {"a": 2.696, "c": 4.252}, "sites": [["Ru", "2c", "1/3", "2/3", 0.25]], "relaxed_in": "r²SCAN+rVV10", "starting_structure": "a measured one from the Crystallography Open Database"}, "notes_on_the_results": {"notes": ["Sound, from the elastic constants by the DFT code's r²SCAN+rVV10: in a polycrystal 7.13 km/s lengthwise and 4.14 in shear, from a bulk modulus of 350 GPa, a shear modulus of 215 GPa and a density of 12.54 g/cm³. Its acoustic impedance is 89.4 MRayl.", "The three waves' speeds in km/s are 7.09, 4.11 and 4.03 along a; 7.54, 4.03 and 4.03 along c. Over all directions they range from 4.03 to 7.54.", "Debye temperature: 576 K, from a mean speed of 4.60 km/s, which is over the single crystal's directions and weights the slowest waves most.", "Cahill's model gives 1.23 W/(m K) at 300 K for the conductivity that its lattice would have as a glass, which is roughly the least that it could have.", "In r²SCAN+rVV10 it is a metal, whose electrons carry and scatter heat, so Slack's estimate is left out."]}, "run_times": {"this_calculation": ["r²SCAN+rVV10 relaxation in a fixed cell for the elastic constants, 4 runs (2 atoms, 17,100 k-points): from 3 s (1 step) to 48 s (3 steps) on 16 vCPUs, summing to 83 s."]}}